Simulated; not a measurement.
{"series": "Responses to fields and strains: ZrO2 with 1 Sn on cation sites and n uncompensated anion vacancies, in a cell of 32 formula units, stress-free", "what_changes": "the number n", "about": "These values are gathered from the members' own records, and the series may have further members that aren't given here. A pair of members is compared in the methods that have both. The methods disagree on it if two put it in opposite orders, each by more than any stated margin, and it's otherwise too close to tell if one is within that margin. Signs are counted likewise. A percentage is null where the mean size is within the margin. Agreement between methods doesn't show that they're right.", "quantities": [{"quantity": "the polar phase's mean static permittivity", "methods_and_checks": ["DFT, for one domain at 0 K, from structures that the learned potential PET-MAD proposed. Each functional has its own relaxations. Against measurements, the static permittivity of stress-free cells in r²SCAN+rVV10 had errors of −31 to +145% (8 values) in HfO2 and its alloys and −11 to +27% (6 values) in ZrO2 and its alloys."], "members": [{"member": "n = 0 (Zr31SnO64)", "r²SCAN+rVV10": 25.0, "r²SCAN": 25.9, "PBEsol": 26.3, "LDA": 24.4, "HSE06": 24.8}, {"member": "n = 1 (Zr31SnO63)", "r²SCAN+rVV10": 25.6, "r²SCAN": 26.4, "PBEsol": 26.9, "LDA": 25.2, "HSE06": 25.4}, {"member": "n = 2 (Zr31SnO62)", "r²SCAN+rVV10": 27.1, "r²SCAN": 28.3, "PBEsol": 28.3, "LDA": 26.5, "HSE06": 26.6}], "agreement": {"margin": 0.3, "all methods": {"on_each_member's_sign": {"agree": 3, "disagree": 0}, "on_each_pair's_order": {"agree": 3, "disagree": 0}}, "r²SCAN against r²SCAN+rVV10": {"on_each_member's_sign": {"agree": 3, "disagree": 0}, "on_each_pair's_order": {"agree": 3, "disagree": 0}, "mean_difference": 0.967, "mean_absolute_difference_as_percent_of_the_mean_size": 3.7, "mean_absolute_difference_in_changes_between_members_as_percent_of_their_mean_size": 19.0}, "PBEsol against r²SCAN+rVV10": {"on_each_member's_sign": {"agree": 3, "disagree": 0}, "on_each_pair's_order": {"agree": 3, "disagree": 0}, "mean_difference": 1.27, "mean_absolute_difference_as_percent_of_the_mean_size": 4.9, "mean_absolute_difference_in_changes_between_members_as_percent_of_their_mean_size": 4.8}, "LDA against r²SCAN+rVV10": {"on_each_member's_sign": {"agree": 3, "disagree": 0}, "on_each_pair's_order": {"agree": 3, "disagree": 0}, "mean_difference": -0.533, "mean_absolute_difference_as_percent_of_the_mean_size": 2.1, "mean_absolute_difference_in_changes_between_members_as_percent_of_their_mean_size": 9.5}, "HSE06 against r²SCAN+rVV10": {"on_each_member's_sign": {"agree": 3, "disagree": 0}, "on_each_pair's_order": {"agree": 3, "disagree": 0}, "mean_difference": -0.3, "mean_absolute_difference_as_percent_of_the_mean_size": 1.2, "mean_absolute_difference_in_changes_between_members_as_percent_of_their_mean_size": 14.3}}}, {"quantity": "the polar phase's e33, in C/m²", "methods_and_checks": ["DFT, for one domain at 0 K, from structures that the learned potential PET-MAD proposed. Each functional has its own relaxations. Signs are for an axis along the polarisation, as counted from the fluorite structure. This quantity wasn't checked against measurements in HfO2 or ZrO2."], "members": [{"member": "n = 0 (Zr31SnO64)", "r²SCAN+rVV10": -1.83, "r²SCAN": -1.72, "PBEsol": -1.7, "LDA": -1.86, "HSE06": -1.65}, {"member": "n = 1 (Zr31SnO63)", "r²SCAN+rVV10": -1.5, "r²SCAN": -1.29, "PBEsol": -1.41, "LDA": -1.67, "HSE06": -1.19}, {"member": "n = 2 (Zr31SnO62)", "r²SCAN+rVV10": -1.88, "r²SCAN": -1.68, "PBEsol": -1.76, "LDA": -2.02, "HSE06": -1.55}], "agreement": {"margin": 0.015, "all methods": {"on_each_member's_sign": {"agree": 3, "disagree": 0}, "on_each_pair's_order": {"agree": 2, "disagree": 1}}, "r²SCAN against r²SCAN+rVV10": {"on_each_member's_sign": {"agree": 3, "disagree": 0}, "on_each_pair's_order": {"agree": 2, "disagree": 1}, "mean_difference": 0.173, "mean_absolute_difference_as_percent_of_the_mean_size": 10.0, "mean_absolute_difference_in_changes_between_members_as_percent_of_their_mean_size": 26.3}, "PBEsol against r²SCAN+rVV10": {"on_each_member's_sign": {"agree": 3, "disagree": 0}, "on_each_pair's_order": {"agree": 3, "disagree": 0}, "mean_difference": 0.113, "mean_absolute_difference_as_percent_of_the_mean_size": 6.5, "mean_absolute_difference_in_changes_between_members_as_percent_of_their_mean_size": 10.5}, "LDA against r²SCAN+rVV10": {"on_each_member's_sign": {"agree": 3, "disagree": 0}, "on_each_pair's_order": {"agree": 3, "disagree": 0}, "mean_difference": -0.113, "mean_absolute_difference_as_percent_of_the_mean_size": 6.5, "mean_absolute_difference_in_changes_between_members_as_percent_of_their_mean_size": 36.8}, "HSE06 against r²SCAN+rVV10": {"on_each_member's_sign": {"agree": 3, "disagree": 0}, "on_each_pair's_order": {"agree": 2, "disagree": 1}, "mean_difference": 0.273, "mean_absolute_difference_as_percent_of_the_mean_size": 15.7, "mean_absolute_difference_in_changes_between_members_as_percent_of_their_mean_size": 39.5}}}, {"quantity": "the polar phase's d33 with its plane clamped, in pm/V", "methods_and_checks": ["DFT, for one domain at 0 K, from structures that the learned potential PET-MAD proposed. Each functional has its own relaxations. Signs are for an axis along the polarisation, as counted from the fluorite structure. This quantity wasn't checked against measurements in HfO2 or ZrO2."], "members": [{"member": "n = 0 (Zr31SnO64)", "r²SCAN+rVV10": -4.95, "r²SCAN": -4.65, "PBEsol": -4.73, "LDA": -5.03, "HSE06": -4.28}, {"member": "n = 1 (Zr31SnO63)", "r²SCAN+rVV10": -4.16, "r²SCAN": -3.53, "PBEsol": -4.04, "LDA": -4.65, "HSE06": -3.14}, {"member": "n = 2 (Zr31SnO62)", "r²SCAN+rVV10": -5.44, "r²SCAN": -4.79, "PBEsol": -5.28, "LDA": -5.93, "HSE06": -4.27}], "agreement": {"margin": 0.05, "all methods": {"on_each_member's_sign": {"agree": 3, "disagree": 0}, "on_each_pair's_order": {"agree": 2, "disagree": 0, "too_close_to_tell": 1}}, "r²SCAN against r²SCAN+rVV10": {"on_each_member's_sign": {"agree": 3, "disagree": 0}, "on_each_pair's_order": {"agree": 3, "disagree": 0}, "mean_difference": 0.527, "mean_absolute_difference_as_percent_of_the_mean_size": 10.9, "mean_absolute_difference_in_changes_between_members_as_percent_of_their_mean_size": 27.3}, "PBEsol against r²SCAN+rVV10": {"on_each_member's_sign": {"agree": 3, "disagree": 0}, "on_each_pair's_order": {"agree": 3, "disagree": 0}, "mean_difference": 0.167, "mean_absolute_difference_as_percent_of_the_mean_size": 3.4, "mean_absolute_difference_in_changes_between_members_as_percent_of_their_mean_size": 7.8}, "LDA against r²SCAN+rVV10": {"on_each_member's_sign": {"agree": 3, "disagree": 0}, "on_each_pair's_order": {"agree": 3, "disagree": 0}, "mean_difference": -0.353, "mean_absolute_difference_as_percent_of_the_mean_size": 7.3, "mean_absolute_difference_in_changes_between_members_as_percent_of_their_mean_size": 32.0}, "HSE06 against r²SCAN+rVV10": {"on_each_member's_sign": {"agree": 3, "disagree": 0}, "on_each_pair's_order": {"agree": 2, "disagree": 0, "too_close_to_tell": 1}, "mean_difference": 0.953, "mean_absolute_difference_as_percent_of_the_mean_size": 19.7, "mean_absolute_difference_in_changes_between_members_as_percent_of_their_mean_size": 39.1}}}, {"quantity": "the tetragonal phase's mean static permittivity", "methods_and_checks": ["DFT, for one domain at 0 K, from structures that the learned potential PET-MAD proposed. Each functional has its own relaxations. Against measurements, the static permittivity of stress-free cells in r²SCAN+rVV10 had errors of −31 to +145% (8 values) in HfO2 and its alloys and −11 to +27% (6 values) in ZrO2 and its alloys."], "members": [{"member": "n = 0 (Zr31SnO64)", "r²SCAN+rVV10": 50.8, "r²SCAN": 58.9, "PBEsol": 57.4, "LDA": 42.4, "HSE06": 55.1}, {"member": "n = 1 (Zr31SnO63)", "r²SCAN+rVV10": 47.3, "r²SCAN": 54.3, "PBEsol": 50.4, "LDA": 39.6, "HSE06": 51.8}, {"member": "n = 2 (Zr31SnO62)", "r²SCAN+rVV10": 46.0, "r²SCAN": 50.5, "PBEsol": 49.6, "LDA": 39.6, "HSE06": 47.5}], "agreement": {"margin": 0.4, "all methods": {"on_each_member's_sign": {"agree": 3, "disagree": 0}, "on_each_pair's_order": {"agree": 2, "disagree": 0, "too_close_to_tell": 1}}, "r²SCAN against r²SCAN+rVV10": {"on_each_member's_sign": {"agree": 3, "disagree": 0}, "on_each_pair's_order": {"agree": 3, "disagree": 0}, "mean_difference": 6.53, "mean_absolute_difference_as_percent_of_the_mean_size": 13.6, "mean_absolute_difference_in_changes_between_members_as_percent_of_their_mean_size": 75.0}, "PBEsol against r²SCAN+rVV10": {"on_each_member's_sign": {"agree": 3, "disagree": 0}, "on_each_pair's_order": {"agree": 3, "disagree": 0}, "mean_difference": 4.43, "mean_absolute_difference_as_percent_of_the_mean_size": 9.2, "mean_absolute_difference_in_changes_between_members_as_percent_of_their_mean_size": 72.9}, "LDA against r²SCAN+rVV10": {"on_each_member's_sign": {"agree": 3, "disagree": 0}, "on_each_pair's_order": {"agree": 2, "disagree": 0, "too_close_to_tell": 1}, "mean_difference": -7.5, "mean_absolute_difference_as_percent_of_the_mean_size": 15.6, "mean_absolute_difference_in_changes_between_members_as_percent_of_their_mean_size": 41.7}, "HSE06 against r²SCAN+rVV10": {"on_each_member's_sign": {"agree": 3, "disagree": 0}, "on_each_pair's_order": {"agree": 3, "disagree": 0}, "mean_difference": 3.43, "mean_absolute_difference_as_percent_of_the_mean_size": 7.1, "mean_absolute_difference_in_changes_between_members_as_percent_of_their_mean_size": 62.5}}}, {"quantity": "the monoclinic phase's mean static permittivity", "methods_and_checks": ["DFT, for one domain at 0 K, from structures that the learned potential PET-MAD proposed. Each functional has its own relaxations. Against measurements, the static permittivity of stress-free cells in r²SCAN+rVV10 had errors of −31 to +145% (8 values) in HfO2 and its alloys and −11 to +27% (6 values) in ZrO2 and its alloys."], "members": [{"member": "n = 0 (Zr31SnO64)", "r²SCAN+rVV10": 19.7, "r²SCAN": 20.0, "PBEsol": 20.5, "LDA": 19.4, "HSE06": 19.3}, {"member": "n = 1 (Zr31SnO63)", "r²SCAN+rVV10": 20.6, "r²SCAN": 20.9, "PBEsol": 21.5, "LDA": 20.3, "HSE06": 20.0}, {"member": "n = 2 (Zr31SnO62)", "r²SCAN+rVV10": 20.0, "r²SCAN": 20.4, "PBEsol": 20.9, "LDA": 19.8, "HSE06": 19.7}], "agreement": {"margin": 0.2, "all methods": {"on_each_member's_sign": {"agree": 3, "disagree": 0}, "on_each_pair's_order": {"agree": 3, "disagree": 0}}, "r²SCAN against r²SCAN+rVV10": {"on_each_member's_sign": {"agree": 3, "disagree": 0}, "on_each_pair's_order": {"agree": 3, "disagree": 0}, "mean_difference": 0.333, "mean_absolute_difference_as_percent_of_the_mean_size": 1.7, "mean_absolute_difference_in_changes_between_members_as_percent_of_their_mean_size": 11.1}, "PBEsol against r²SCAN+rVV10": {"on_each_member's_sign": {"agree": 3, "disagree": 0}, "on_each_pair's_order": {"agree": 3, "disagree": 0}, "mean_difference": 0.867, "mean_absolute_difference_as_percent_of_the_mean_size": 4.3, "mean_absolute_difference_in_changes_between_members_as_percent_of_their_mean_size": 11.1}, "LDA against r²SCAN+rVV10": {"on_each_member's_sign": {"agree": 3, "disagree": 0}, "on_each_pair's_order": {"agree": 3, "disagree": 0}, "mean_difference": -0.267, "mean_absolute_difference_as_percent_of_the_mean_size": 1.3, "mean_absolute_difference_in_changes_between_members_as_percent_of_their_mean_size": 11.1}, "HSE06 against r²SCAN+rVV10": {"on_each_member's_sign": {"agree": 3, "disagree": 0}, "on_each_pair's_order": {"agree": 3, "disagree": 0}, "mean_difference": -0.433, "mean_absolute_difference_as_percent_of_the_mean_size": 2.2, "mean_absolute_difference_in_changes_between_members_as_percent_of_their_mean_size": 33.3}}}]}